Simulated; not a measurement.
{"formula": "KPbPS4", "space_group": "Pnma", "property": "Bader charges", "method": {"name": "r²SCAN+rVV10, with Bader's analysis of the density", "program": "our DFT code", "known_error": "In our tests on over 100 crystals, our DFT code's and VASP's mean charges of an element differed by 0.01 e in the median, and by about 0.3 e at most, in perchlorates, where our DFT code's match a calculation with all the electrons."}, "notes": ["A Bader charge is not an oxidation state: in a salt it's usually smaller, and in an alloy it also counts how the atoms share the space.", "Our own script averages the atoms' charges, and gives any maximum of the density on a bond between two like atoms of a non-metal or metalloid to those atoms.", "The values leave out spin–orbit coupling.", "The remaining notes are on the crystal's structure and ground state.", "The gap in r²SCAN+rVV10 is typically 20 to 30% too narrow, by our tests.", "With spin–orbit coupling a gap in r²SCAN+rVV10 is usually too narrow, so it needn't be nearer the real one than the gap without."], "structure": {"cell": {"a": 16.575, "b": 6.608, "c": 6.529}, "sites": [["K", "4c", 0.2113, 0.25, -0.0198], ["Pb", "4c", 0.4779, 0.25, 0.7836], ["P", "4c", 0.4024, 0.25, 0.28], ["S", "4c", 0.0235, 0.25, 0.1483], ["S", "4c", 0.3309, 0.25, 0.5333], ["S", "8d", 0.1221, 0.5026, 0.6031]], "relaxed_in": "r²SCAN+rVV10", "starting_structure": "a measured one from the Crystallography Open Database"}, "values": {"mean_charges_e": {"K": 0.85, "Pb": 1.16, "P": 1.62, "S": -0.91}, "mean_basin_volumes_Å3": {"K": 22.1, "Pb": 23.4, "P": 9.8, "S": 30.6}}, "ground_state": {"method": "r²SCAN+rVV10", "program": "our DFT code", "energy_above_hull_meV_per_atom": 0, "magnetic_order": "none"}, "run_times": {"this_property": ["Our DFT code, r²SCAN+rVV10 single point with Bader charges (28 atoms, 60 k-points): 22 s on 16 vCPUs (AMD EPYC)."]}}